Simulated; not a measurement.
{"formula": "CuRhS2", "space_group": "R-3m", "property": "Seebeck coefficient against doping and temperature", "of": {"carriers": "holes"}, "method": {"name": "Boltzmann equation at a constant relaxation time, on HSE06's bands with spin–orbit coupling, as our own script fitted them to its levels and r²SCAN's", "program": "The DFT code and BoltzTraP2 26.3.1", "known_error": "In our tests on 16 doped crystals with gaps under 1 eV in r²SCAN, it missed 66 measured coefficients by 20 μV/K in the median, and nine in ten by under 70."}, "notes": ["BoltzTraP2 interpolated the bands from 521 k-points that symmetry leaves distinct, and misses further points near the edges by about 1 meV.", "Each mass is that of one parabolic band with as many holes and the same conductivity or Seebeck coefficient.", "The values without an axis are for grains of all orientations side by side.", "While one sign of carrier conducts, the coefficient depends on how the relaxation time changes with energy, and not on its length. The second set of values has scattering in proportion to the density of states, which in doped crystals missed measurements by more, nearly always falling short, and sometimes had the wrong sign.", "Doping only moves the Fermi level in the static crystal's bands, which is crude at 10²¹ per cm³. Phonon drag and polarons are left out, and whether the crystal can be so doped or so heated isn't calculated.", "The remaining notes are on the crystal's structure and ground state.", "r²SCAN puts Cu's and Ag's filled d levels too high, so such a compound's gap is typically 0.6 to 1.1 eV too narrow, and can close."], "caution": "Some of these results are doubtful; see the notes after them.", "structure": {"cell": {"a": 3.55, "c": 19.954}, "sites": [["Cu", "3a", 0, 0, 0], ["Rh", "3b", 0, 0, 0.5], ["S", "6c", 0, 0, 0.1068]], "relaxed_in": "r²SCAN", "starting_structure": "a calculated one from the Alexandria database"}, "values": {"net_doping_per_cm3": [1e+18, 1e+19, 1e+20, 1e+21], "seebeck_coefficient_microvolt_per_K": {"300 K": [666, 468, 270, 88], "600 K": [735, 537, 339, 148], "900 K": [776, 578, 380, 185]}, "seebeck_coefficient_with_scattering_by_density_of_states_microvolt_per_K": {"300 K": [660, 462, 264, 69], "600 K": [715, 517, 318, 121], "900 K": [745, 549, 350, 153]}, "seebeck_coefficient_by_axis_microvolt_per_K": {"a": {"300 K": [680, 481, 283, 95], "600 K": [748, 550, 351, 157], "900 K": [789, 592, 394, 199]}, "c": {"300 K": [657, 459, 260, 81], "600 K": [725, 526, 328, 139], "900 K": [763, 565, 367, 172]}}, "conductivity_over_relaxation_time_1e18_per_ohm_m_s": {"300 K": [0.02, 0.2, 2.0, 20], "600 K": [0.02, 0.2, 2.0, 21], "900 K": [0.02, 0.2, 2.0, 20]}, "conductivity_over_relaxation_time_by_axis_1e18_per_ohm_m_s": {"a": {"300 K": [0.012, 0.12, 1.2, 14], "600 K": [0.014, 0.14, 1.4, 15], "900 K": [0.015, 0.15, 1.5, 15]}, "c": {"300 K": [0.035, 0.35, 3.5, 33], "600 K": [0.033, 0.33, 3.3, 32], "900 K": [0.032, 0.32, 3.1, 30]}}, "undoped_seebeck_coefficient_microvolt_per_K": {"900 K": -556}, "undoped_seebeck_coefficient_with_scattering_by_density_of_states_microvolt_per_K": {"900 K": -829}, "undoped_seebeck_coefficient_by_axis_microvolt_per_K": {"a": {"900 K": -664}, "c": {"900 K": -388}}, "undoped_conductivity_over_relaxation_time_1e18_per_ohm_m_s": {"900 K": 0.0009}, "undoped_conductivity_over_relaxation_time_by_axis_1e18_per_ohm_m_s": {"a": {"900 K": 0.00082}, "c": {"900 K": 0.0011}}, "undoped_carriers_of_each_sign_per_cm3": {"900 K": 1e+16}, "fermi_level_below_the_valence_band_top_eV": {"300 K": [-0.14, -0.08, -0.02, 0.09], "600 K": [-0.33, -0.21, -0.09, 0.07], "900 K": [-0.53, -0.35, -0.17, 0.04]}, "conductivity_mass_in_electron_masses": {"300 K": [1.4, 1.4, 1.4, 1.4], "600 K": [1.4, 1.4, 1.4, 1.4], "900 K": [1.4, 1.4, 1.4, 1.4]}, "seebeck_mass_in_electron_masses": {"300 K": [3.8, 3.8, 3.7, 3.1], "600 K": [3.2, 3.2, 3.2, 3.0], "900 K": [3.0, 3.0, 3.0, 2.8]}, "highest_power_factor_over_relaxation_time_1e10_W_per_m_K2_s": {"300 K": 19, "600 K": 45, "900 K": 70}, "doping_at_that_power_factor_per_cm3": {"300 K": 4e+20, "600 K": 1e+21, "900 K": 1e+21}, "seebeck_coefficient_at_that_power_factor_microvolt_per_K": {"300 K": 160, "600 K": 148, "900 K": 185}, "gap_of_these_bands_eV": 1.65}, "ground_state": {"method": "r²SCAN", "program": "dft", "energy_above_hull_meV_per_atom": 47, "magnetic_order": "none"}, "notes_on_the_results": {"notes": ["The bands are r²SCAN's, corrected by a fit to HSE06's own levels at 64 k-points. Near the edges the fit misses a point that is left out of it by about 5 meV, on average.", "The bands have a gap of 1.65 eV, against a gap of 0.89 eV in r²SCAN with spin–orbit coupling.", "Within 0.3 eV of their top, the valence bands have maxima at the zone-boundary point k = (0, 0, 1.5) (one valley) and at the zone-boundary point k = (0, 0, 1.5) (one valley, 0.13 eV lower). Here k is in the reciprocal axes of the conventional cell. Valleys with a barrier of under 15 meV between them count as one.", "The undoped values hang on the gap, and the coefficient above all on the assumption that electrons and holes have the same relaxation time. At 900 K they hold only for a perfect crystal, since a real one's defects can outnumber so few carriers. At 900 K the coefficient can be tens of μV/K off, since the sums count no state over 18 kT from the Fermi level. At 300 and 600 K the gap is too wide for the sums to give them.", "The highest power factor is sought among the dopings of 10¹⁷ to 10²¹ per cm³ that give the coefficient the carriers' own sign, and leave the Fermi level within 0.5 eV of the gap. At 600 and 900 K it is still rising at one of those limits."]}, "run_times": {"this_property": ["r²SCAN+SOC single point with band energies, 4 runs (4 atoms, 196 k-points): from 9 s (bands at 10 k-points) to 17 s (bands at 66 k-points) on 4 vCPUs (Intel Xeon), summing to 49 s.", "r²SCAN+SOC single point with band energies, 2 runs (4 atoms, 196 k-points): 14 s (bands at 242 k-points) and 14 s (bands at 261 k-points) on 16 vCPUs (Intel Xeon).", "Gaussian-process model of a hybrid's correction to the bands, 3 runs: 2 s each on 4 vCPUs (AMD EPYC), summing to 6 s.", "HSE06+SOC single point with band energies, 2 runs (4 atoms, 108 k-points, light settings): 46 s (bands at 28 k-points) and 72 s (bands at 20 k-points) on 16 vCPUs (Intel Xeon).", "BoltzTraP2, band interpolation and Boltzmann transport (4 atoms, 5 bands, 521 irreducible k-points): 9 s on 4 vCPUs (AMD EPYC).", "BoltzTraP2, band interpolation and search for valleys (4 atoms, 5 bands, 521 irreducible k-points): 7 s on 4 vCPUs (AMD EPYC).", "Together these used 44 vCPU-minutes."]}}